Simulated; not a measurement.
{"formula": "FeTiF6", "space_group": "C2", "property": "lattice thermal conductivity", "of": {"temperature_K": 300}, "method": {"name": "harmonic phonons by finite displacements in r²SCAN+U", "program": "Our DFT code for the forces and phonopy 4.13 for the interpolation, with our own scripts for the force constants and sums", "known_error": "In our tests of r²SCAN, 11 of 136 crystals with a measured structure had an imaginary mode, and in 7 crystals whose lowest mode was at 20i to 73i cm⁻¹, VASP's lay within 9 cm⁻¹ of it."}, "notes": ["Its magnetic state has less symmetry than its space group, as has any distortion that comes with it, which can split modes, and where it makes two kinds of one named point, the softer is listed.", "The remaining notes are on the crystal's structure and ground state.", "In our tests on five chlorides and bromides, the gap in r²SCAN with a U was up to 1.5 eV too narrow. We have tested no fluoride, whose gap may be several eV too narrow.", "r²SCAN+U can choose the wrong magnetic order, or give one to a crystal that really has none.", "With a U, an order of the d orbitals can distort a crystal far more than it really does."], "caution": "Some of these results are doubtful; see the notes after them.", "values": {"conductivity_W_per_m_K": null}, "structure": {"cell": {"a": 4.969, "b": 8.768, "c": 9.358, "beta": 90.26}, "sites": [["Fe", "2a", 0, 0, 0], ["Fe", "2b", 0, 0.3401, 0.5], ["Ti", "4c", 0.008, 0.6717, 0.2507], ["F", "4c", 0.1211, 0.5123, 0.6328], ["F", "4c", 0.1411, 0.8278, 0.135], ["F", "4c", 0.1641, 0.8128, 0.6327], ["F", "4c", 0.1836, 0.1828, 0.6314], ["F", "4c", 0.1865, 0.5256, 0.1341], ["F", "4c", 0.2062, 0.1552, 0.1328]], "relaxed_in": "r²SCAN+U (U = 2.5 eV on Fe and 1.4 eV on Ti)", "starting_structure": "a calculated one from the Alexandria database"}, "ground_state": {"method": "r²SCAN+U", "program": "our DFT code", "energy_above_hull_meV_per_atom": 9, "magnetic_order": "antiferromagnetic"}, "notes_on_the_results": {"notes": ["No conductivity was calculated, since the Boltzmann equation needs every phonon to be real.", "There are imaginary modes at 8 of the 8 wavevectors that were calculated. The lowest calculated mode is 351i cm⁻¹ at Γ. It has 93% of its kinetic energy on F. F moves furthest. So the crystal, as calculated, would distort at 0 K.", "Its d or f orbitals are ordered, and how its modes split depends on which of their states the search found.", "The remaining notes are on the crystal's structure and ground state.", "The crystal's relaxation began in space group P-31c with 16 atoms in the primitive cell, and didn't keep that symmetry.", "The crystal lies 9 meV per atom above another structure of this formula, one from our own calculations in space group P-1."]}, "run_times": {"this_property": ["Our DFT code, r²SCAN+U single point, 433 runs (spin-polarised): from 84 s (32 atoms, 72 k-points) to 21 min (64 atoms, 36 k-points) on 16 vCPUs, summing to 56 h.", "Our DFT code, PBEsol+U single point, 2 runs (32 atoms, 24 k-points, spin-polarised): 27 to 55 s each on 16 vCPUs (Intel Xeon).", "Our DFT code, PBEsol+U search for the lowest filling of the orbitals (32 atoms, 8 k-points, spin-polarised, light settings): 5.4 min on 4 vCPUs (Intel Xeon).", "Our DFT code, PBEsol+U relaxation, 2 runs (32 atoms, spin-polarised): 61 s (90 k-points, 2 steps) and 3.1 min (24 k-points, 20 steps) on 16 vCPUs.", "Our DFT code, PBEsol+U single point with band energies, 2 runs (32 atoms, 90 k-points, spin-polarised): 68 s (bands at 30 k-points) and 2.8 min (bands at 70 k-points) on 16 vCPUs (Intel Xeon).", "Our DFT code, PBEsol+U DFPT permittivity and Born charges with their ground state (32 atoms, 48 k-points, 64-point k-mesh for the field's response in a reduced basis, spin-polarised): 14 min on 16 vCPUs (Intel Xeon).", "phonopy, phonon spectrum and thermal properties from given force constants (16 atoms): 9 s on 4 vCPUs (AMD EPYC).", "phonopy, phonon density of states from given force constants (16 atoms): 5 s on 4 vCPUs (AMD EPYC).", "Together these used 908 vCPU-hours."]}}